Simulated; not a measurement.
{"formula": "Sr2CuNSe", "space_group": "P4/mmm", "property": "relaxed structure and formation energy", "method": {"name": "r²SCAN", "program": "dft", "known_error": "On compounds other than oxides and halides in our tests, it missed measured formation enthalpies by 0.06 eV per atom and volumes by 1.6% on average. Its competing phases and elements may have used any of our builds. Put on one zero, their energies agreed within 0.13 meV per atom in nine of ten, but about one magnetic run in fifty ended in another state."}, "notes": ["A learned potential took the relaxation's first steps, and DFT finished it. No distortion of lower symmetry was looked for, except any that an order of spins or orbitals brings, so the crystal may be unstable against one.", "The hull is built from a list of measured and predicted phases of these elements, in the same method. Most of those were relaxed by a learned potential and then loosely by DFT, which in a few left the potential's cell as it was.", "In our tests the cohesive energies of 22 transition metals missed by 0.4 eV per atom on average, and a compound carries its elements' errors in proportion.", "Our list of phases has no other structure of this formula, so none was compared.", "r²SCAN puts Cu's and Ag's filled d levels too high, so such a compound's gap is typically 0.6 to 1.1 eV too narrow, and can close."], "caution": "Some of these results are doubtful; see the notes after them.", "structure": {"cell": {"a": 5.295, "c": 3.774}, "sites": [["Sr", "2e", 0, 0.5, 0.5], ["Cu", "1a", 0, 0, 0], ["N", "1b", 0, 0, 0.5], ["Se", "1c", 0.5, 0.5, 0]], "relaxed_in": "r²SCAN", "before_relaxation": {"source": "a calculated one from the Alexandria database", "space_group": "P4/mmm", "cell": {"a": 5.322, "c": 3.804}, "sites": [["Sr", "2e", 0, 0.5, 0.5], ["Cu", "1a", 0, 0, 0], ["N", "1b", 0, 0, 0.5], ["Se", "1c", 0.5, 0.5, 0]]}}, "values": {"formation_energy_eV_per_atom": -1.183, "energy_above_hull_meV_per_atom": 98, "cohesive_energy_eV_per_atom": 4.14, "band_gap_eV": 0.13, "gap_is_direct": false, "least_direct_gap_eV": 0.85, "density_g_per_cm3": 5.21, "volume_Å3_per_atom": 21.16, "magnetic_order": "none", "dimensions_of_bonding": 3, "is_polar": false, "nearest_neighbours_Å": {"Cu–N": 1.89, "Sr–N": 2.65, "Sr–Se": 3.25}, "neighbours": {"Sr": "2 N at 2.65 Å (180° apart), 4 Cu at 3.25 Å and 4 Se at 3.25 Å [SrN₂Se₄ octahedron, angles 71 to 109°]", "Cu": "2 N at 1.89 Å (180° apart)", "N": "2 Cu at 1.89 Å (180° apart) and 4 Sr at 2.65 Å", "Se": "8 Sr at 3.25 Å"}, "shortest_distances_of_other_pairs_Å": {"Sr–Sr": 3.74, "Cu–Cu": 3.77}, "lowest_mixture_of_other_formulas": [{"formula": "SrCuN", "space_group": "Pnma", "share_of_atoms": 0.6, "formation_energy_eV_per_atom": -0.55, "structure_is_from": "the Materials Project"}, {"formula": "SrSe", "space_group": "Fm-3m", "share_of_atoms": 0.4, "formation_energy_eV_per_atom": -2.376, "structure_is_from": "the Materials Project"}], "energy_above_that_mixture_meV_per_atom": 98}, "notes_on_the_results": {"notes": ["With a gap as narrow as this crystal's, r²SCAN can put the wrong valley lowest, as it does in Ge.", "Through its 2 N and 4 Se, Sr shares faces with 4 Sr, edges with 4 Sr, and corners with 14 Sr (Sr–N/Se–Sr 110 to 180°). That count leaves out Cu.", "The formation energy is relative to fcc Sr (ferromagnetic in r²SCAN, unlike the real metal; the moments lower that metal by about 8 meV per Sr atom), fcc Cu, N₂ molecules and trigonal Se.", "No moments survive from a start with parallel spins.", "The band gap is indirect, from Z to Γ. The least direct gap lies at R."]}, "run_times": {"relaxation_and_ground_state": ["The learned potential PET-MAD, first guess at the structure, which DFT may not use (5 atoms): 10 s on 4 vCPUs (Intel Xeon).", "r²SCAN single point, 5 runs (5 atoms): from 6 s (175 k-points, light settings) to 14 s (384 k-points) on 4 vCPUs (Intel Xeon), summing to 47 s.", "r²SCAN relaxation (5 atoms, 160 k-points, 4 steps): 13 s on 4 vCPUs (Intel Xeon).", "r²SCAN single point with band energies, 3 runs (5 atoms, 200 k-points): from 8 s (bands at 17 k-points) to 13 s (bands at 129 k-points) on 4 vCPUs (Intel Xeon), summing to 29 s.", "Together these used 6.6 vCPU-minutes."]}}